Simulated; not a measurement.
{"step": "cyclo[C(CH2CH3)(SiI2)CHCHCHCH]* → cyclo[C(CH2CH3)(SiI)CHCHCHCH]* + I*", "face": "IrSi(011)", "about": "Part of a network of reactions for the thermal atomic layer deposition of IrSi on itself. The slab was cut from the crystal at rev-vdW-DF2's lattice (a = 5.556, b = 3.295, c = 6.265 Å), and is 7.4 Å thick, with its lowest 50% of atoms held and Si outermost. In rev-vdW-DF2 it had the lowest surface energy, by only 1 to 3%, of 38 endings of 9 low-index faces that aren't polar, each in its smallest cell, at chemical potentials midway between those of the film's equilibria with its two neighbouring solids. In rev-vdW-DF2's tests of this slab with Cl, CO and an adatom, a finer k-mesh than the energies' moved an energy of adsorption by up to 0.03 eV (1.6%), and more held layers by 0.07 eV (4.1%), where the percentages are of those energies' mean size.", "method": "Plane-wave PAW DFT in our DFT code. rev-vdW-DF2 made the structures and vibrations, from starts that learned potentials proposed, and r²SCAN+rVV10, optB88-vdW and RPBE are single points on those structures. optB88-vdW is close kin to rev-vdW-DF2, so their agreement shows little, and RPBE has no dispersion, so it binds large fragments too weakly. A star marks what is adsorbed. Each fragment is alone in its cell on a clean face, where a film that grows is crowded and rough. Energies are electronic, with no zero-point energy unless they say so. The slab is Ir48Si48, with its lowest 48 atoms held, in a cell of 1.57 nm² by 27.5 Å, with a dipole correction. Its k-mesh is 2×2 shifted for structures and 2×2 shifted for energies, which are extrapolated from a Gaussian smearing of 0.2 eV. Each energy had a search for lower electronic states. rev-vdW-DF2's also tested for a magnet, and the other methods have spin only where it found one. Wavenumbers are with the slab held still, so by the reduced mass the stretch of a bond to one of its atoms is too low, by up to about half where that atom is much the lighter. Reactants and products are each at their lowest found, and apart, from runs that aren't among those timed here. Atoms count as bonded within 1.22 times the sum of their covalent radii plus 0.1 Å, and hollows of different stacking aren't told apart.", "search": "The learned potential PET-MAD began 18 scans and 40 guesses with the bonds half made, and refined the lowest, which it also tried at 24 other places. Another learned potential climbed from 32 copies of the lowest tops. DFT tried 3 of the lowest paths, and a lower one may exist. Moves between sites and conformers are taken to be faster than the step. One calculator jumped between all these structures, which is the likely cause of any warning on its trajectory's energy.", "known_errors": ["Against 15 barriers of small molecules on Ru, Rh, Ir and NiAl, derived from measurements (three are those of functionals that match molecular beams, one of them RPBE), the mean absolute error was 0.41 eV (46% of the mean size) in rev-vdW-DF2, 0.50 (55%) in r²SCAN+rVV10, 0.35 (39%) in optB88-vdW and 0.16 (18%) in RPBE. On average rev-vdW-DF2 put the 7 from the gas 0.56 eV (77%) too low, the 5 splittings on the surface 0.29 eV (31%) too low and the 3 recombinations 0.28 eV (22%) too high. In rev-vdW-DF2, 29 differences between them of over 0.2 eV (0.87 on average) were 58% off, and 86% had the right sign. So rev-vdW-DF2 missed our pass mark (0.2 eV and 25%, with differences under 50% off and 85% right in sign). RPBE met it. Trends between faces are barely tested. No measured case had a halogen, a precursor or a large ligand, or was on Mo or a silicide.", "A random 162 steps were searched again on PET-MAD alone, about three times as hard and from another seed. In rev-vdW-DF2 its top was over 0.1 eV lower (about 14% of a typical barrier) in 24, and that much higher in 11. Only 10 of the lower ones were converged saddles that lead to the products, and those were at most 0.5 eV lower.", "As a test of the program alone, VASP made r²SCAN+rVV10 single points on the same structures for 1099 steps of smaller fragments without spin. Its barriers differed from our DFT code's by a mean 0.004 eV (0.6% of their mean size), and by at most 0.03."], "outcome": "The top is a saddle that was converged on DFT's forces, with a negative curvature along its mode. DFT relaxations from its two sides gave the structures before and after it. Those could stop at 0.05 eV/Å, so either may be a shelf and no true minimum.", "top_above_the_reactants_eV": {"rev-vdW-DF2": 0.14, "r²SCAN+rVV10": 0.19, "optB88-vdW": 0.15, "RPBE": 0.09, "range": "0.10 eV, 70% of their mean size (0.05 eV without RPBE)"}, "reaction_energy_eV": {"rev-vdW-DF2": -0.08, "r²SCAN+rVV10": -0.07, "optB88-vdW": -0.11, "RPBE": -0.33, "range": "0.26 eV, 176% of their mean size (0.04 eV without RPBE)", "signs": "agree"}, "rates": {"about": "By transition-state theory, at kT/h over the highest in free energy of the top and the two sides, with no tunnelling, diffusion or count of equivalent paths. Where two fragments meet, a constant is per site, and is to be multiplied by both coverages. The adsorbate's atoms vibrate harmonically on a rigid slab, with imaginary modes and those under 50 cm⁻¹ raised to that, which understates the entropy of what is loosely bound.", "°C": [200, 300, 400], "forward": {"rev-vdW-DF2_zero_point_change_to_the_top_eV": -0.01, "rev-vdW-DF2_prefactor_over_the_top_at_300_°C_per_s": "2.2e+12", "log10_rate_constant_per_s": {"rev-vdW-DF2": [11.0, 11.2, 11.4], "r²SCAN+rVV10": [10.4, 10.8, 11.0], "optB88-vdW": [10.9, 11.1, 11.3], "RPBE": [11.5, 11.7, 11.8], "range": [1.1, 0.9, 0.8], "range_without_RPBE": [0.6, 0.4, 0.4]}}, "backward": {"rev-vdW-DF2_zero_point_change_to_the_top_eV": 0.01, "rev-vdW-DF2_prefactor_over_the_top_at_300_°C_per_s": "1.2e+12", "log10_rate_constant_per_s": {"rev-vdW-DF2": [9.7, 10.1, 10.4], "r²SCAN+rVV10": [9.2, 9.7, 10.1], "optB88-vdW": [9.3, 9.8, 10.1], "RPBE": [7.6, 8.3, 8.9], "range": [2.1, 1.8, 1.5], "range_without_RPBE": [0.5, 0.4, 0.3]}}}, "in_rev-vdW-DF2": {"apart": {"cyclo[C(CH2CH3)(SiI2)CHCHCHCH]*": "Si to 1 Ir; I to 1 Ir; C to 1 Si (×2); C to 1 Ir (×2)", "cyclo[C(CH2CH3)(SiI)CHCHCHCH]*": "Si to 2 Ir; I to 1 Ir; C to 1 Si (×2); C to 1 Ir", "I*": "I to 1 Si"}, "along_the_path": {"before": {"eV_against_the_top_on_the_structures_mesh": -0.15, "parting_Si9–I11_Å": 2.56, "bonded": "Si to 1 Ir; I to 1 Ir; C to 1 Si (×2); C to 1 Ir (×2)"}, "top": {"eV_against_the_top_on_the_structures_mesh": 0.0, "parting_Si9–I11_Å": 3.13, "bonded": "Si to 2 Ir; I to 1 Ir; I to 1 Ir and 1 Si; C to 1 Si (×2); C to 1 Ir"}, "after": {"eV_against_the_top_on_the_structures_mesh": -0.01, "parting_Si9–I11_Å": 3.48, "bonded": "Si to 2 Ir; I to 1 Ir; I to 1 Ir and 1 Si; C to 1 Si (×2); C to 1 Ir"}}, "at_the_top": {"bonds_to_the_slab_Å": {"Si9–Ir(s)": [2.32, 2.47], "I10–Ir(s)": [3.03], "I11–Si(s)": [2.9], "I11–Ir(s)": [2.96], "C12–Si(s)": [1.93], "C16–Ir(s)": [2.39], "C18–Si(s)": [1.94]}, "own_bonds_Å": {"C1–C5": 1.53, "C5–C8": 1.54, "C8–Si9": 1.95, "Si9–I10": 2.62, "Si9–I11": 3.13, "C8–C12": 1.55, "C12–C14": 1.51, "C14–C16": 1.39, "C8–C18": 1.59, "C16–C18": 1.52}, "bader_charge_e": -0.7, "bader_charges_e": {"C1": 0.03, "C5": 0.05, "C8": -0.56, "Si9": 1.58, "I10": -0.33, "I11": -0.28, "C12": -0.59, "C14": -0.09, "C16": -0.09, "C18": -0.6}, "work_function_eV": {"clean": 4.95, "with_it": 4.46}, "d_band_centre_of_the_bonded_atoms_when_clean_eV": -2.13, "largest_move_of_a_slab_atom_Å": 0.36, "wavenumbers_cm-1": "22i 35 47 60 80 90 93 113 158 168 188 216 234 263 277 338 373 390 409 475 635 663 715 753 766 780 829 877 890 912 924 955 1001 1027 1048 1064 1074 1107 1173 1220 1266 1285 1306 1363 1419 1425 1449 1450 2925 2945 2960 2970 2993 3011 3012 3078 3101", "structure_Å": "C1 0.00 0.00 4.81; H2 -0.20 0.22 5.86; H3 -0.22 -1.06 4.64; H4 1.08 0.15 4.64; C5 -0.85 0.91 3.91; H6 -1.92 0.75 4.14; H7 -0.63 1.96 4.16; C8 -0.64 0.70 2.40; Si9 -1.64 1.87 1.21; I10 -0.76 4.14 2.18; I11 -4.49 1.54 2.47; C12 -0.95 -0.77 1.99; H13 -1.63 -1.29 2.69; C14 0.40 -1.41 1.79; H15 0.56 -2.49 1.83; C16 1.40 -0.45 1.71; H17 2.47 -0.69 1.77; C18 0.87 0.94 1.98; H19 1.42 1.49 2.75; Ir(s) -1.07 1.21 -0.95; Ir(s) -3.59 2.31 -0.25; Ir(s) 0.46 3.83 -0.58; Si(s) -6.06 1.98 0.07; Si(s) -1.39 -1.01 0.13; Ir(s) 0.95 -0.79 -0.62; Si(s) 1.16 1.60 0.18"}}, "run_times": ["a search for a fragment's poses with the learned potential PET-MAD (115 atoms): 878 s on 16 vCPUs (Intel Xeon).", "a search for a step's saddles with the learned potential PET-MAD (115 atoms): 810 s on 16 vCPUs (AMD EPYC).", "rev-vdW-DF2 search for a saddle and its ends in our DFT code, with the learned potential PET-MAD choosing the steps (115 atoms): 926 s on 16 vCPUs (AMD EPYC).", "rev-vdW-DF2 relaxation of a slab in our DFT code (96 atoms): 55 s on 16 vCPUs (AMD EPYC).", "rev-vdW-DF2 single point on a slab in our DFT code, with a search for lower electronic states, 3 runs (96 to 115 atoms): 26 to 427 s each on 16 vCPUs (AMD EPYC).", "r²SCAN+rVV10 single point on a slab in our DFT code, with a search for lower electronic states, 2 runs (96 to 115 atoms): 161 to 190 s each on 16 vCPUs (AMD EPYC).", "optB88-vdW single point on a slab in our DFT code, with a search for lower electronic states, 2 runs (96 to 115 atoms): 31 to 56 s each on 16 vCPUs (AMD EPYC).", "RPBE single point on a slab in our DFT code, with a search for lower electronic states, 2 runs (96 to 115 atoms): 26 to 59 s each on 16 vCPUs (AMD EPYC, Intel Xeon).", "searches for saddles and their ends with a learned potential, and not DFT (115 atoms): 47 s on one shared H100.", "rev-vdW-DF2 force constants of an adsorbate by finite differences in our DFT code, 4 runs (115 atoms): 618 to 2,248 s each on 16 vCPUs (AMD EPYC, Intel Xeon)."]}